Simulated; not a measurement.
{"formula": "LiAgGaF5", "space_group": "C2/c", "property": "effective masses", "method": {"name": "r²SCAN without spin–orbit coupling or phonons, as the bare bands' conductivity masses, averaged over each edge's carriers at 300 K", "program": "The DFT code and BoltzTraP2 26.3.1", "known_error": "We have no test on bands as narrow as its holes', whose masses depend strongly on the functional, and whose real carriers often hop as small polarons, while in our tests the electrons' masses of 12 semiconductors were 8% off HSE06's."}, "notes": ["A carrier's mass is the harmonic mean over directions.", "The distance to the next band is the least at one k-point, among the states within 0.1 eV of the edge.", "Values are capped at 50 mₑ. A heavier mass is only rough, and the interpolation's noise can make it far too light.", "The remaining notes are on the crystal's structure and ground state.", "r²SCAN puts Cu's and Ag's filled d levels too high, so such a compound's gap is typically 1 to 2 eV too narrow, and can close."], "structure": {"cell": {"a": 6.574, "b": 9.115, "c": 7.3, "beta": 112.83}, "sites": [["Li", "4e", 0, 0.3121, 0.25], ["Ag", "4e", 0, 0.6597, 0.25], ["Ga", "4a", 0, 0, 0], ["F", "4e", 0, 0.9337, 0.25], ["F", "8f", 0.1, 0.1886, 0.1013], ["F", "8f", 0.207, 0.4386, 0.4228]], "relaxed_in": "r²SCAN", "starting_structure": "a calculated one from the Alexandria database"}, "values": {"electron_mass_mₑ": 0.58, "electron_masses_by_direction_mₑ": {"at 12° from the normal to the bc plane": 0.53, "along b": 0.58, "at 12° from c": 0.64}, "electron_density_of_states_mass_mₑ": 0.57, "effective_density_of_conduction_states_at_300_K_per_cm3": 1.1e+19, "conduction_bottom_at": "Γ", "distance_to_the_next_conduction_band_eV": 2.82, "hole_mass_mₑ": 14, "hole_masses_by_direction_mₑ": {"at 17° from [101]": 5.9, "along b": 28, "at 10° from [10−1]": "over 50"}, "hole_density_of_states_mass_mₑ": 19, "effective_density_of_valence_states_at_300_K_per_cm3": 2.1e+21, "valence_top_at": "Γ", "distance_to_the_next_valence_band_eV": 0.0}, "ground_state": {"method": "r²SCAN", "program": "dft", "energy_above_hull_meV_per_atom": 7, "magnetic_order": "none"}, "notes_on_the_results": {"notes": ["Holes, whose edge lies at Γ: 5.90 mₑ at 17° from [101], 28.5 along b and 110 at 10° from [10−1], with a harmonic mean of 14.0. Their density-of-states mass, with all bands and valleys, is 19.1 mₑ. At the edge's own wavevector, the next band lies 0.20 eV lower. Among the states within 0.1 eV of the edge, that vertical distance falls to zero."]}, "run_times": {"this_property": ["r²SCAN single point with band energies, 5 runs (16 atoms, 48 k-points): from 9 s (bands at 88 k-points) to 26 s (bands at 320 k-points) on 16 vCPUs (Intel Xeon), summing to 77 s.", "BoltzTraP2, band interpolation and Boltzmann transport (16 atoms, 6 bands, 525 irreducible k-points): 7 s on 4 vCPUs (Intel Xeon).", "Together these used 21 vCPU-minutes."]}}